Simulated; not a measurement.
{"film": "amorphous InGaZnO₄", "defect": "one added H", "method": "Plane-wave PAW DFT in VASP 6.6.1, with the potentials In_d, Ga_d_GW, Zn, O and H, at 450 eV, in a periodic amorphous cell of about 72 metal atoms, made self-consistent at the one k-point (¼, ¼, ¼). Each run begins with a rough one in PBEsol, which in a charged cell gives a BRMIX warning, as it starts from neutral atoms. Every run is a single point at a structure that r²SCAN relaxed in our DFT code, in a cell that a learned potential had quenched. A defect's structure is a minimum from a search about one site. It needn't be the lowest there, nor its charge the stable one. The cell has one defect for about 100 O, and a uniform background cancels any charge. Its O are matched to the perfect film's by the least movement, which also names any vacant site, and a distance from the defect is from the nearest of that site and its H. r²SCAN and LAK are meta-GGAs, and HSE06 is a screened hybrid. A quadrupole coupling, as NMR sees it, is C_Q = eQV_zz/h, where V_zz is the largest principal value in size of the electric field gradient at the nucleus, with the atoms at rest and no spin. η is that tensor's asymmetry, from 0 to 1, and near 1 the sign of C_Q means little. Q is 2.85783 for ²H, −25.58 for ¹⁷O, 772 for ¹¹⁵In, 107 for ⁷¹Ga and 122 for ⁶⁷Zn, in mb (Pyykkö, Mol. Phys. 116, 1328, 2018), the last good to 8%. The cores are frozen, so their polarisation is left out. The atoms described are any H, any hydroxyl's O, the nearest metal to any H on metal and, where electrons are trapped, the nearby metal or pair of metals whose spheres gain most s electrons in r²SCAN. Beside an H, those must also match the metals that hold the electrons in our DFT code. If that leaves no O or no metal, the most changed one is added, which is that within 4 Å whose 1s level the defect moves most, up or down. In, Ga and Zn count as bonded to O within 2.65, 2.35 and 2.5 Å, and to H within 2.45, 2.2 and 2.25, and H to O within 1.3.", "film's_making": "The film is modelled by 8 cubic, periodic and stoichiometric cells of 168 atoms, with no surface and no hydrogen of their own. A learned potential cooled each from a melt, at 10 K/ps from 1,900 to 700 K, at no pressure. r²SCAN relaxed the cells to zero pressure, though a cube keeps a shear stress of about 1 GPa, and aged them: it put a vacancy (neutral, and +2) or a proton at each O, or a hydride beside each metal atom, relaxed, undid that and relaxed again, and kept any form that was over 0.04 eV lower with no O–O or metal–metal bond. A wider search can still find lower ones. A sputtered or ALD film isn't made so, and its structure may differ.", "known_errors": "Against PySCF's r²SCAN with all electrons in 11 small molecules, the gradients at In, Ga and Zn were on average 10 to 12% too small with the usual potentials, and 2 to 4% with semicore ones, which free the next s and p shells. With either they were about 4% too small at O, and 3% too large at H. In four cells of amorphous InGaZnO₄, semicore potentials raised In's by 10%, Ga's by 9% and Zn's by 4%. No value here is corrected for that. In five defects' cells with the usual potentials, a cutoff of 600 eV or four k-points moved an element's in r²SCAN by under 1% on average. No larger cell was tried, and no second code has repeated a film.", "lab_check": "Against seven measured couplings of Zn, Ga and O in crystalline oxides and hydroxides, r²SCAN's median miss was 20%, which misses our bar of 15%, LAK's 20% and HSE06's 18%. r²SCAN's were 20 to 26% too small at three Ga, 43% at the one Zn, and up to 17% too large at three O. With semicore potentials, which we tried afterwards, its median miss was 18%. We found none at In or H, or in a film.", "series": "Quadrupole couplings: added H atoms in amorphous InGaZnO₄", "cell": {"name": "cell 1, site 157", "atoms_with_no_defect": "In24 Ga24 Zn24 O96", "side_Å": 12.93, "film's_density_g/cm³": 5.84}, "charge": "+1", "hydrogen_is": "a hydroxyl", "atoms_within_4_Å_of_the_defect_or_described_below,_by_their_numbers_in_this_cell,_xyz_in_Å": "H 168: 0.00 0.00 0.00; O 146: 0.80 0.55 -0.10; O 157: -1.74 -0.22 0.45; Zn 48: -0.01 2.06 -1.13; Zn 60: 1.29 1.48 1.64; Zn 64: -1.29 -1.85 1.34; Zn 49: 2.61 -0.34 -0.41; O 87: -1.26 0.99 -2.19; O 95: 0.19 -2.41 -1.34; Ga 47: -2.53 0.08 -1.23; Zn 62: -1.99 1.57 1.41; O 106: -0.99 2.87 0.34; O 145: 2.97 0.34 1.38; O 124: -0.24 1.79 2.83; O 82: -0.57 -3.62 0.98; O 148: -0.74 -1.62 3.36; O 123: -2.84 -1.53 -2.03; O 144: 3.15 0.41 -2.12; Zn 65: 0.24 -2.01 -3.32; O 85: 1.13 2.93 -2.31; O 136: 1.95 -2.22 2.63; Ga 38: -1.04 -3.72 -0.96; Zn 54: -0.96 0.32 3.85", "nuclei": [{"nucleus": "²H of atom 168", "is": "a hydroxyl's H", "neighbours_(and_how_many_O_each_metal_has)": "nearest O at 0.978 and 1.81 Å; its O has Zn at 2.00 Å (4 O), Zn at 2.03 Å (4 O), Zn at 2.04 Å (4 O)", "C_Q_MHz": {"r²SCAN": 0.251, "LAK": 0.251, "HSE06": 0.253}, "η": {"r²SCAN": 0.04, "LAK": 0.04, "HSE06": 0.04}}, {"nucleus": "¹⁷O of atom 146", "is": "a hydroxyl's O", "neighbours_(and_how_many_O_each_metal_has)": "Zn at 2.00 Å (4 O), Zn at 2.03 Å (4 O), Zn at 2.04 Å (4 O); H at 0.978 Å", "from_the_defect_Å": 0.98, "in_the_perfect_film": "Zn at 1.89 Å (3 O), Zn at 1.98 Å (4 O), Zn at 2.00 Å (4 O), Zn at 2.00 Å (4 O)", "moved_from_there_Å": 0.08, "in_the_perfect_film_in_r²SCAN": {"C_Q_MHz": -2.39, "η": 0.19}, "C_Q_MHz": {"r²SCAN": -4.98, "LAK": -5.23, "HSE06": -5.08}, "η": {"r²SCAN": 0.33, "LAK": 0.29, "HSE06": 0.33}}, {"nucleus": "⁶⁷Zn of atom 65", "is": "the most changed metal within 4 Å", "neighbours": "O at 1.95, 1.95, 1.98 and 2.02 Å; nearest metal In at 2.97 Å", "from_the_defect_Å": 3.88, "in_the_perfect_film": "O at 1.91, 1.92, 1.96 and 2.14 Å; nearest metal In at 3.03 Å", "moved_from_there_Å": 0.1, "in_the_perfect_film_in_r²SCAN": {"C_Q_MHz": 25.0, "η": 0.6}, "C_Q_MHz": {"r²SCAN": 16.0, "LAK": 16.3, "HSE06": 16.4}, "η": {"r²SCAN": 0.95, "LAK": 0.93, "HSE06": 0.97}}], "other_atoms_within_4_Å": {"columns": "the atom (and its neighbours), its distance from the defect in Å, C_Q in MHz in the perfect film in r²SCAN, the same here in r²SCAN, LAK and HSE06, and η here in r²SCAN", "rows": ["O 157 (GaZn2) 1.81 4.11 -5.08 -4.93 -5.18 0.96", "Zn 48 (4 O) 2.35 -12.3 -17.5 -17.8 -18.5 0.65", "Zn 60 (4 O) 2.56 24.0 26.9 27.4 27.1 0.19", "Zn 64 (4 O, was 3 O) 2.62 50.4 -28.8 -29.2 -30.2 0.69", "Zn 49 (4 O) 2.67 29.9 29.1 29.7 29.5 0.33", "O 87 (Ga2Zn) 2.71 4.93 5.22 4.72 5.43 0.80", "O 95 (InGaZn, was InGaZn2) 2.77 2.37 3.95 3.81 4.10 0.56", "Ga 47 (4 O) 2.81 8.4 10.0 10.0 10.4 0.58", "Zn 62 (5 O) 2.90 -18.0 -16.8 -17.2 -17.3 0.91", "O 106 (GaZn2) 3.05 4.79 4.89 4.54 5.05 0.32", "O 145 (In2Zn2) 3.29 -2.95 -3.04 -3.01 -3.12 0.11", "O 124 (InZn3) 3.35 3.74 3.48 3.26 3.64 0.85", "O 82 (InGaZn2, was InGaZn) 3.79 4.30 2.10 2.02 2.15 0.54", "O 148 (Ga2Zn2, was Ga2Zn) 3.80 5.11 1.59 1.53 1.66 0.49", "O 123 (InGaZn) 3.81 2.78 2.92 2.76 3.00 0.55", "O 144 (GaZn2) 3.82 4.93 5.16 4.75 5.33 0.17", "O 85 (InZn2) 3.90 -5.34 4.67 4.21 4.88 0.94", "O 136 (InGaZn) 3.96 4.85 4.78 4.41 5.01 0.56", "Ga 38 (4 O) 3.98 -15.9 -28.8 -29.0 -30.1 0.80", "Zn 54 (4 O) 3.98 -17.5 15.7 15.9 15.9 0.54"]}, "run_times": ["r²SCAN ground state, with core levels and field gradients, in VASP, 2 runs (168 to 169 atoms): 504 to 577 s each on 16 vCPUs (AMD EPYC, Intel Xeon).", "LAK ground state, with core levels and field gradients, in VASP (169 atoms): 1,077 s on 16 vCPUs (AMD EPYC).", "HSE06 ground state, with core levels and field gradients, in VASP (169 atoms): 2,258 s on 16 vCPUs (Intel Xeon)."]}